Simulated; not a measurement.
{"formula": "C14H11Cl2NO", "space_group": "Cc", "property": "relaxed structure and formation energy", "method": {"name": "r²SCAN+rVV10", "program": "dft", "known_error": "On molecular and organic crystals with hydrogen in our tests, none with a Hubbard U, it put 14 formation energies 0.1 eV per atom below their measured enthalpies, and made volumes 5% too small, on average. Its competing phases and elements may have used any of our builds. Put on one zero, their energies agreed within 0.13 meV per atom in nine of ten, but about one magnetic run in fifty ended in another state."}, "notes": ["The hull is built from a list of measured and predicted phases of these elements, in the same method. Most of those were relaxed by a learned potential and then loosely by DFT, which in a few left the potential's cell as it was.", "The formation energy leaves out zero-point energy, which matters with so much hydrogen, and in our tests those of compounds rich in N–H bonds lay 0.06 to 0.19 eV per atom below their measured enthalpies.", "The cohesive energy is relative to free atoms, and not to free molecules.", "An organic compound can lie far above the hull and still keep, since its bonds change only over high barriers.", "The groups are judged by their atoms' distances, and leave out bonds to metals.", "A label such as C1 counts that element's sites, in the structure's order.", "The formation energy is relative to graphite, H₂ molecules, O₂ molecules, N₂ molecules and Cl₂ molecules.", "Our list of phases has no other structure of this formula, so none was compared.", "In a crystal of molecules, the gap in r²SCAN+rVV10 was typically 35 to 45% narrower than by G₀W₀ in our tests."], "structure": {"cell": {"a": 22.365, "b": 5.834, "c": 9.52, "beta": 103.54}, "sites": [["C", "4a", 0, 0.0018, 0], ["C", "4a", 0.0248, 0.3232, 0.8653], ["C", "4a", 0.0425, 0.1572, 0.9722], ["C", "4a", 0.1097, 0.4128, 0.4487], ["C", "4a", 0.1481, 0.0948, 0.3147], ["C", "4a", 0.1605, 0.2858, 0.4048], ["C", "4a", 0.195, 0.0347, 0.7819], ["C", "4a", 0.2217, 0.3482, 0.4601], ["C", "4a", 0.2553, 0.0328, 0.3394], ["C", "4a", 0.2696, 0.2242, 0.4273], ["C", "4a", 0.4226, 0.3289, 0.3094], ["C", "4a", 0.4396, 0.4898, 0.4192], ["C", "4a", 0.4457, 0.0079, 0.664], ["C", "4a", 0.4645, 0.1679, 0.2806], ["H", "4a", 0.0141, 0.1261, 0.5835], ["H", "4a", 0.0774, 0.4902, 0.7391], ["H", "4a", 0.0901, 0.1515, 0.0321], ["H", "4a", 0.1006, 0.0435, 0.2727], ["H", "4a", 0.1844, 0.1862, 0.7149], ["H", "4a", 0.3169, 0.2758, 0.4697], ["H", "4a", 0.3757, 0.3253, 0.2447], ["H", "4a", 0.3977, -0.0145, 0.6081], ["H", "4a", 0.406, 0.3899, 0.9413], ["H", "4a", 0.4518, 0.1816, 0.7084], ["H", "4a", 0.4735, -0.002, 0.5835], ["O", "4a", 0.1062, 0.4133, 0.5761], ["N", "4a", 0.0698, 0.4799, 0.8406], ["Cl", "4a", 0.2394, 0.4142, 0.0711], ["Cl", "4a", 0.315, 0.1274, 0.8024]], "relaxed_in": "r²SCAN+rVV10", "before_relaxation": {"source": "a measured one from the Crystallography Open Database", "space_group": "Cc", "cell": {"a": 22.517, "b": 6.041, "c": 9.633, "beta": 104.84}, "sites": [["C", "4a", 0, 0.0073, 0], ["C", "4a", 0.0275, 0.321, 0.874], ["C", "4a", 0.0438, 0.156, 0.9787], ["C", "4a", 0.1116, 0.4184, 0.4615], ["C", "4a", 0.1485, 0.1044, 0.3312], ["C", "4a", 0.162, 0.2906, 0.421], ["C", "4a", 0.1945, 0.0223, 0.7998], ["C", "4a", 0.2235, 0.3494, 0.4761], ["C", "4a", 0.2553, 0.0393, 0.3571], ["C", "4a", 0.2709, 0.2264, 0.4441], ["C", "4a", 0.4241, 0.3168, 0.31], ["C", "4a", 0.4401, 0.4777, 0.4161], ["C", "4a", 0.4497, 0.0163, 0.6736], ["C", "4a", 0.4674, 0.1615, 0.2869], ["H", "4a", 0.011, 0.1041, 0.5716], ["H", "4a", 0.0779, 0.4894, 0.7656], ["H", "4a", 0.0849, 0.1458, 0.0355], ["H", "4a", 0.1068, 0.0645, 0.2912], ["H", "4a", 0.1847, 0.1492, 0.7401], ["H", "4a", 0.3126, 0.2689, 0.4805], ["H", "4a", 0.383, 0.3111, 0.2518], ["H", "4a", 0.4062, 0.0007, 0.6235], ["H", "4a", 0.4098, 0.422, 0.9312], ["H", "4a", 0.4567, 0.1622, 0.7192], ["H", "4a", 0.4747, 0.0012, 0.6045], ["O", "4a", 0.1068, 0.4153, 0.587], ["N", "4a", 0.0739, 0.4699, 0.8532], ["Cl", "4a", 0.2424, 0.4195, 0.0857], ["Cl", "4a", 0.314, 0.1176, 0.8209]]}}, "values": {"formation_energy_eV_per_atom": -0.122, "energy_above_hull_meV_per_atom": 236, "cohesive_energy_eV_per_atom": 5.08, "band_gap_eV": 3.66, "gap_is_direct": false, "least_direct_gap_eV": 3.73, "density_g_per_cm3": 1.54, "volume_Å3_per_atom": 10.41, "magnetic_order": "none", "covalent_groups_of_non_metals_per_formula_unit": {"C14H11Cl2NO": 1}, "dimensions_of_bonding": 0, "is_polar": true, "nearest_neighbours_Å": {"H–N": 1.02, "C–H": 1.08, "C–O": 1.23, "C–C": 1.38, "C–Cl": 1.73}, "neighbours": {"C1, C3, C5, C7, C10, C11 and C12": "1 H at 1.08 to 1.09 Å and 2 C at 1.38 to 1.40 Å (C–C–C 118 to 122°)", "C2": "2 C at 1.39 and 1.40 Å and 1 N at 1.42 Å", "C4": "1 O at 1.23 Å, 1 N at 1.35 Å and 1 C at 1.50 Å", "C6 and C14": "3 C at 1.39 to 1.50 Å", "C8 and C9": "2 C at 1.39 to 1.40 Å (121 to 122° apart) and 1 Cl at 1.73 Å", "C13": "3 H at 1.09 Å and 1 C at 1.50 Å", "H1, H3, H4, H5, H6, H7, H8, H9, H10 and H11": "1 C at 1.08 to 1.09 Å", "H2": "1 N at 1.02 Å, facing 1 O at 1.87 Å (N–H···O 160°)", "O": "1 C at 1.23 Å", "N": "1 H at 1.02 Å and 2 C at 1.35 and 1.42 Å (C–N–C 123°)", "Cl1 and Cl2": "1 C at 1.73 Å"}, "lowest_mixture_of_other_formulas": [{"formula": "C", "share_of_atoms": 0.448}, {"formula": "NH4Cl", "space_group": "P-43m", "share_of_atoms": 0.207, "formation_energy_eV_per_atom": -0.706, "structure_is_from": "the Materials Project"}, {"formula": "CH4", "space_group": "I-43m", "share_of_atoms": 0.172, "formation_energy_eV_per_atom": -0.258, "structure_is_from": "the Materials Project"}, {"formula": "(H3O)Cl", "space_group": "R3m", "share_of_atoms": 0.172, "formation_energy_eV_per_atom": -0.969, "structure_is_from": "the Materials Project"}], "energy_above_that_mixture_meV_per_atom": 236}, "measured": ["Measured at 92 K: a = 22.517 Å, b = 6.041 Å, c = 9.633 Å and β = 104.84° (Saeed et al., Acta Crystallographica E, 2009; COD 2222485). The relaxed volume is 4.7% smaller. In the measured cell, the relaxed fractional coordinates put every atom but H within 0.16 Å of its measured place, and every H within 0.30 Å. A measured place of H is often rough, above all where it was found with X-rays, which hardly see H and put it too near the atom that it is bonded to."], "notes_on_the_results": {"notes": ["DFT reaches this structure both by itself and after a learned potential has taken the relaxation's first steps. No distortion of lower symmetry was looked for, except any that an order of spins or orbitals brings, so the crystal may be unstable against one.", "The strongest bonds, judged by their lengths, form separate C₁₄H₁₁ONCl₂ groups, and the shortest contact between those is H–O at 1.87 Å. Between atoms other than H it is O–N at 2.85 Å.", "No moments survive from a start with parallel spins.", "The band gap is indirect, from the zone-boundary point k = (1, 0, 0) to the zone-boundary point k = (0.5, 0.5, 0). The least direct gap lies at Γ. Here k is in the reciprocal axes of the conventional cell."]}, "run_times": {"relaxation_and_ground_state": ["The learned potential PET-MAD, first guess at the structure, which DFT may not use (58 atoms): 26 s on 4 vCPUs (Intel Xeon).", "r²SCAN+rVV10 single point, 2 runs (58 atoms, 15 k-points, spin-polarised): 13 to 25 s each on 16 vCPUs.", "r²SCAN+rVV10 relaxation, 5 runs (58 atoms): from 9 s (16 k-points, 2 steps) to 48 s (12 k-points, 10 steps) on 16 vCPUs, summing to 2.9 min.", "r²SCAN+rVV10 single point with band energies, 2 runs (58 atoms, 16 k-points): 27 s (bands at 30 k-points) and 46 s (bands at 48 k-points) on 16 vCPUs (Intel Xeon).", "Together these used 77 vCPU-minutes."]}}